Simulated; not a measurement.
{"formula": "Tl2PbNi2O6", "space_group": "C2/m", "property": "plasma frequency and Fermi velocity", "method": {"name": "r²SCAN+U (U = 2.4 eV on Ni)", "program": "The DFT code and BoltzTraP2 26.3.1", "known_error": "In our tests on 28 metals, its plasma frequencies missed the measured ones by 13% in the median and were mostly too high, most of all in the magnets Fe and FeSn, at 1.7 and 2.6 times the measured."}, "notes": ["BoltzTraP2 interpolated the bands from 398 irreducible k-points. The sums over the Fermi surface are at 300 K, without spin–orbit coupling. The plasma frequency is Drude's, unscreened. All electrons are taken to have one mean free path λ, which isn't calculated. Correlations that make electrons heavier are left out.", "These figures depend on the U, and this method can leave a real Mott insulator metallic.", "These are the figures of the magnetic order that is given, and can change much with that order.", "The remaining notes are on the crystal's structure and ground state.", "r²SCAN+U can choose the wrong magnetic order, or give one to a crystal that really has none."], "caution": "The crystal's structure or ground state is in some doubt; see the notes after the results.", "structure": {"cell": {"a": 5.487, "b": 9.495, "c": 6.113, "beta": 109.13}, "sites": [["Tl", "4g", 0, 0.171, 0], ["Pb", "2c", 0, 0, 0.5], ["Ni", "4h", 0, 0.3349, 0.5], ["O", "4i", 0.2768, 0, 0.3111], ["O", "8j", 0.2356, 0.1775, 0.6919]], "relaxed_in": "r²SCAN+U (U = 2.4 eV on Ni)", "starting_structure": "a calculated one from the Alexandria database"}, "values": {"plasma_frequency_eV": 2.08, "rms_fermi_velocity_1e5_m_per_s": 2.89, "resistivity_times_mean_free_path_1e-16_ohm_m2": 36.8, "lowest_plasma_frequency_eV": 1.47, "highest_plasma_frequency_eV": 2.81, "resistivity_times_mean_free_path_along_best_axis_1e-16_ohm_m2": 21.8, "resistivity_times_mean_free_path_along_worst_axis_1e-16_ohm_m2": 64.7, "spin_polarisation_of_current_percent": 26}, "ground_state": {"method": "r²SCAN+U", "program": "dft", "energy_above_hull_meV_per_atom": 210, "magnetic_order": "ferromagnetic", "kind_of_order_is_decided_in_this_method": false}, "notes_on_the_results": {"notes": ["The plasma frequency is 2.81 eV at 3° from [101], 1.71 along b and 1.47 at 9° from [10−1], with a root mean square of 2.08.", "The resistivity times λ is 21.8 × 10⁻¹⁶ Ω m² along [101], 49.6 along b and 64.7 at 8° from [10−1], with a harmonic mean of 36.8.", "The mean plasma frequency is 1.65 eV for the majority spin and 1.27 eV for the minority spin, which add in squares. In these sums the two spins have 0.13 and 0.14 states per eV and atom, with root-mean-square velocities of 3.30 and 2.45 × 10⁵ m/s. With one relaxation time, the current's spin polarisation is 26%, in favour of the majority spin.", "The remaining notes are on the crystal's structure and ground state.", "The magnetic order is undecided, since the lowest states are too close to rank with confidence.", "The crystal comes out as a metal with its U, which suits insulators: a U favours moments, and an order of charges or orbitals that would open a gap can be missed."]}, "run_times": {"this_property": ["r²SCAN+U single point with band energies, 3 runs (11 atoms, 720 k-points, spin-polarised): from 35 s (bands at 152 k-points) to 2.6 min (bands at 398 k-points) on 16 vCPUs (Intel Xeon), summing to 4.2 min.", "BoltzTraP2, band interpolation and Boltzmann transport, 2 runs (11 atoms, 4 bands): 3 s (152 irreducible k-points) and 3 s (398 irreducible k-points) on 4 vCPUs (Intel Xeon).", "Together these used 67 vCPU-minutes."]}}